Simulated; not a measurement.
{"formula": "MoSeS", "space_group": "R3m", "property": "point defect", "of": {"defect": "interstitial H"}, "method": {"name": "HSE06 supercell at one k-point, with the atoms held where r²SCAN+rVV10 left them after a search in PBEsol, and corrected for its size", "program": "VASP 6.6.1, with our DFT code for the band gap and the permittivities, our DFT code for the step to the valence-band top, and pydefect 0.10.1 for the correction", "known_error": "This sort of defect wasn't checked systematically, but donors' levels deeper than 0.1 eV were 0.3 eV from measured ones on average, and anion vacancies' 0.5 eV. Any check of this hybrid's levels against measurement, here or in the notes, used r²SCAN's step from the supercell's highest filled level to the valence-band top. None was repeated with the hybrid's own step, which is used here. That step is calculated in our DFT code, and is taken to be the same in VASP."}, "notes": ["Charges from +1 to −1 were calculated, in a supercell of 48 atoms whose images lie 9.8 Å apart. There, at one mean-value k-point, away from Γ, VASP relaxed twelve defect structures with PBEsol, and then, with r²SCAN+rVV10, the best at each charge that the defect held. A relaxation stops, often at its first step in the second functional, once it is predicted to gain under 4 meV more in the first or 8 meV in the second, and that gain is counted. One that runs out of steps may have up to 50 meV left. The size correction (after Kumagai and Oba) uses a static permittivity of 6.6 to 16.0 by axis.", "Only its likeliest places were calculated, so a lower one may have been missed. Only the nearest neighbours are listed, so longer bonds may be left out."], "caution": "Some of these results are doubtful; see the notes after them.", "values": {"host_band_gap_eV": 1.37, "stable_charges": [1, 0, -1], "transition_levels": [{"charges": "+1/0", "above_valence_band_eV": 1.03, "below_conduction_band_eV": 0.34}, {"charges": "0/-1", "above_valence_band_eV": 1.33, "below_conduction_band_eV": 0.04}]}, "structure": {"cell": {"a": 3.24, "c": 19.014}, "sites": [["Mo", "3a", 0, 0, 0], ["Se", "3a", 0, 0, 0.4223], ["S", "3a", 0, 0, 0.2534]], "relaxed_in": "r²SCAN+rVV10", "starting_structure": "a calculated one from the Open Quantum Materials Database"}, "ground_state": {"method": "r²SCAN+rVV10", "program": "our DFT code", "energy_above_hull_meV_per_atom": 7, "magnetic_order": "none"}, "notes_on_the_results": {"notes": ["VASP then ran HSE06 on three of the defect's structures and on the perfect cell, with the atoms held. Those are the states that were stable in r²SCAN or might become so, and the hybrid hasn't tested any other charge. The valence-band top is the perfect cell's highest level, moved by HSE06's own step from its k-point to the true top, and the gap of 1.4 eV is HSE06's by our DFT code. The step from the perfect cell's highest filled level to the valence-band top is 0.53 eV, by two HSE06 runs in our DFT code on r²SCAN+rVV10's structures: the perfect supercell at its one k-point, and the crystal's own cell on a k-mesh. Having only one k-point shifts that level, usually downwards through the exact exchange, and counting the step from it cancels that error.", "As the Fermi level rises through the gap, the defect's charge goes from +1 to 0, then −1. (+1/0) lies 1.03 eV above the valence-band top and 0.34 eV below the conduction-band bottom. (0/−1) lies 1.33 eV above the valence-band top and 0.04 eV below the conduction-band bottom.", "Counting from the valence-band top, the study from r²SCAN+rVV10's energies, in the same gap, has (+1/0) at 0.94 eV; (0/−1) at 1.29 eV.", "At a charge of +1, it has 3 Mo at 1.88 Å. At a charge of 0, with one unpaired electron and 62% of the atoms' spin on two Mo, it has 3 Mo at 1.91 Å. At a charge of −1, it has 3 Se at 2.01 to 2.14 Å.", "The level (0/−1) lies so near the conduction-band bottom that the charge −1 may not be stable.", "The remaining notes are on the crystal's structure and ground state.", "At its size, the gap in r²SCAN+rVV10 is typically 20 to 40% too narrow, by our tests, and can be under half the real one."]}, "run_times": {"this_property": ["Our DFT code, r²SCAN single point, 2 runs (3 atoms): 4 s (196 k-points) and 4 s (722 k-points) on 4 vCPUs (AMD EPYC).", "Our DFT code, r²SCAN single point with band energies, 3 runs (3 atoms): from 3 s (196 k-points, bands at 37 k-points) to 7 s (432 k-points, bands at 4 k-points) on 4 vCPUs (AMD EPYC), summing to 15 s.", "Our DFT code, HSE06 single point with band energies (3 atoms, 432 k-points, bands at 3 k-points): 31 s on 16 vCPUs (AMD EPYC).", "Our DFT code, r²SCAN DFPT Γ-point phonons, permittivity and Born charges with their ground state (3 atoms, 338 k-points, further k-points of its own for the field's response): 37 s on 4 vCPUs (AMD EPYC).", "pydefect, finite-size charge corrections, 14 runs: 2 to 3 s each on 4 vCPUs (AMD EPYC), summing to 30 s.", "Our DFT code, HSE06 single point of the perfect supercell for the step to the valence-band top (48 atoms, 1 k-point): 29 s on 16 vCPUs (Intel Xeon).", "Our DFT code, HSE06 single point with band edges for the step to the valence-band top (3 atoms, 324 k-points): 22 s on 16 vCPUs (Intel Xeon).", "Its runs, timed or not, include those on the perfect crystal, and the semilocal search for the defect's structures."]}}